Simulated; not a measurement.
{"formula": "Tl2InUS4", "space_group": "P2/m", "property": "electric field gradients and quadrupole couplings", "method": {"name": "r²SCAN+rVV10", "program": "dft", "known_error": "In our tests on 74 crystals, none a known magnet or with a U, 83 quadrupole couplings lay typically 10% from the measured ones, but small ones can be far off, and in four salts with nearly degenerate d orbitals Fe's Mössbauer splittings were mostly 1.6 to 3 times too large."}, "notes": ["The gradients are for atoms at rest. Vzz is the tensor's principal value of largest size. A coupling is the size of eQVzz/h, for the isotope's tabulated quadrupole moment Q (Stone, IAEA, INDC(NDS)-0833, 2021). A site's number counts its element's sites in the structure's order.", "Spin–orbit coupling is left out, which can move the gradients at and beside Tl, In and U. In our tests it moved some heavy elements' by next to nothing, and Bi's in Bi₂Se₃ by over half.", "We haven't compared a gradient at Tl1 and Tl2 with measurement, so the known error doesn't cover it.", "The gradients are those of the magnetic state, whose order, uneven filling of the orbitals or slight distortion can give a site a gradient or an asymmetry that the structure's symmetry forbids. Where it makes a site's atoms differ, the largest is given. An NQR line leaves out the hyperfine field of that order, which would split it.", "The remaining notes are on the crystal's structure and ground state.", "A partly filled 5f shell has several states in r²SCAN, and a calculation can end in one that is up to 0.1 eV per atom above the lowest, with another gap and another ranking of the magnetic orders.", "The ground state's moments on uranium are the spins alone, without the orbital moments that spin–orbit coupling brings. The real moments on uranium, and their order, may be quite different, or they may vanish.", "r²SCAN puts the filled 5f levels of uranium too high and the empty ones too low, which can close a gap, and then makes its magnetic order unreliable.", "r²SCAN+rVV10 can give a metal moments that are too large, or that the real one lacks, and can choose the wrong order."], "caution": "The crystal's structure or ground state is in some doubt; see the notes after the results.", "values": {"sites": {"Tl1": {"Vzz_1e21_V_per_m2": -7.05, "asymmetry": 0.38}, "Tl2": {"Vzz_1e21_V_per_m2": -9.64, "asymmetry": 0.17}, "In": {"Vzz_1e21_V_per_m2": 5.27, "asymmetry": 0.53, "Vzz_axis": "towards a neighbouring S", "isotope": "115In", "quadrupole_coupling_size_MHz": 98.3, "highest_NQR_line_MHz": 16.0}, "U": {"Vzz_1e21_V_per_m2": null}, "S1": {"Vzz_1e21_V_per_m2": -6.86, "asymmetry": 0.27, "isotope": "33S", "quadrupole_coupling_size_MHz": 11.5, "highest_NQR_line_MHz": 5.83}, "S2": {"Vzz_1e21_V_per_m2": 4.92, "asymmetry": 0.34, "isotope": "33S", "quadrupole_coupling_size_MHz": 8.26, "highest_NQR_line_MHz": 4.21}}}, "structure": {"cell": {"a": 7.02, "b": 3.947, "c": 7.78, "beta": 107.17}, "sites": [["Tl", "1a", 0, 0, 0], ["Tl", "1e", 0.5, 0.5, 0], ["In", "1f", 0, 0.5, 0.5], ["U", "1g", 0.5, 0, 0.5], ["S", "2m", 0.22, 0, 0.6936], ["S", "2n", 0.2645, 0.5, 0.2969]], "relaxed_in": "r²SCAN+rVV10", "starting_structure": "a calculated one from the Alexandria database"}, "ground_state": {"method": "r²SCAN+rVV10", "program": "dft", "energy_above_hull_meV_per_atom": 63, "magnetic_order": "ferromagnetic"}, "notes_on_the_results": {"notes": ["In 10²¹ V/m², Vzz comes out as +14.3 (asymmetry 0.15) at U. That isn't given as a value, since the f shell may be partly filled, and this calculation can't be relied on for which of its orbitals are filled.", "By Löwdin's projections, In's p orbital along the axis of Vzz holds 0.48 electrons, and the two across it 0.50 each on average. These counts move charge from anions to cations, so they compare only between sites with like neighbours, and to about 0.03 electron. In our tests an imbalance of under 0.2 electron followed the gradient poorly.", "At Tl1, Tl2, S1 and S2, a coarser mesh of k-points may change the gradient by up to a quarter, or by 0.04 × 10²¹ V/m² where it is small.", "The remaining notes are on the crystal's structure and ground state.", "The crystal's relaxation moved far from the starting structure.", "Spin–orbit coupling takes the ground state's density of states at the Fermi level from 0.24 to 0.30 per eV per atom."]}, "run_times": {"this_property": ["r²SCAN+rVV10 single point with electric field gradients, with its SCF unconverged, 2 runs (8 atoms, 1,980 k-points, spin-polarised): 10 to 21 min each on 16 vCPUs.", "r²SCAN+rVV10 single point with electric field gradients (8 atoms, 1,980 k-points, spin-polarised): 17 min on 32 vCPUs (Intel Xeon).", "r²SCAN+rVV10 single point with electric field gradients (8 atoms, 896 k-points, spin-polarised): 15 min on 16 vCPUs (Intel Xeon).", "r²SCAN+rVV10 single point (8 atoms, 480 k-points, spin-polarised): 6.5 min on 16 vCPUs (Intel Xeon).", "Together these used 23 vCPU-hours."]}}